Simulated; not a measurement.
{"series": "The Be–Ta system: Hall coefficients", "what_changes": "the structure, and the share of Ta where the formulas differ", "about": "These values are gathered from the members' own records, and the series may have further members that aren't given here. A pair of members is compared in the methods that have both. The methods disagree on it if two put it in opposite orders, each by more than any stated margin, and it's otherwise too close to tell if one is within that margin. Signs are counted likewise. A percentage is null where the mean size is within the margin. Agreement between methods doesn't show that they're right.", "quantities": [{"quantity": "the mean weak-field Hall coefficient at 295 K, for equal mean free paths, in 1e-10 m³/C", "methods_and_checks": ["Plane-wave PAW DFT, on perfect crystals at zero pressure, some of which may really be disordered, or stable only at another pressure or temperature. The main method is r²SCAN. Every method takes the main one's 0 K lattice. The transport is semiclassical, and the scattering isn't calculated: all states are assumed to have equal paths. The mean is a third of the Hall tensor's trace, and is negative for electrons. Our Hall coefficients missed their lab check, which was fixed beforehand for equal paths. In 15 nonmagnetic compounds at room temperature, two of them silicides and none an aluminide, the main method's differed from the measured ones by a median 59%, with one sign wrong, and 5 of 14 elements' signs were wrong too. For equal times the compounds' differed by 57%, with no sign wrong. With the phonons' own scattering they differed by 39%, with no sign wrong, in the 14 that gave a value. Most of the measurements are of films or were read off figures, and three doubtful ones were left out. Other studies of three of our worst misses, which we looked for only afterwards, differ from those used by up to tenfold and lie nearer to ours, so these figures may overstate our errors up to twofold."], "members": [{"member": "TaBe12 (I4/mmm)", "r²SCAN": 2.02, "PBEsol": 1.31, "LAK": 2.76, "HSE06": 3.1, "r²SCAN with spin–orbit coupling": 1.93}, {"member": "Ta2Be17 (R-3m)", "note": "In HSE06 the program warned of a possible lower state, with a gap or unpaired spins, though true metals can get that warning too. None was searched for.", "r²SCAN": 2.89, "PBEsol": 2.95, "LAK": 2.93, "HSE06": 2.94, "r²SCAN with spin–orbit coupling": 2.83}, {"member": "TaBe3 (R-3m)", "note": "The mean Hall coefficient's sign depends on the scattering: r²SCAN's for equal paths is the opposite of that for equal times, and so may be wrong. In r²SCAN its bands' parts of the mean Hall coefficient for equal paths nearly cancel, so unequal scattering could change even its sign.", "r²SCAN": -0.978, "PBEsol": -1.12, "LAK": -0.448, "HSE06": -1.07, "r²SCAN with spin–orbit coupling": -1.43}, {"member": "TaBe2 (Fd-3m)", "note": "In HSE06 the program warned of a possible lower state, with a gap or unpaired spins, though true metals can get that warning too. None was searched for. The mean Hall coefficient's sign depends on the scattering: r²SCAN's for equal paths is the opposite of that for equal times, and so may be wrong. In r²SCAN its bands' parts of the mean Hall coefficient for equal paths nearly cancel, so unequal scattering could change even its sign.", "r²SCAN": -0.386, "PBEsol": -0.357, "LAK": -0.326, "HSE06": -1.13, "r²SCAN with spin–orbit coupling": -1.14}, {"member": "Ta3Be2 (P4/mbm)", "note": "In HSE06 the program warned of a possible lower state, with a gap or unpaired spins, though true metals can get that warning too. None was searched for.", "r²SCAN": 1.49, "PBEsol": 1.67, "LAK": 1.35, "HSE06": 1.26, "r²SCAN with spin–orbit coupling": 1.42}, {"member": "Ta2Be (I4/mcm)", "note": "In HSE06 the program warned of a possible lower state, with a gap or unpaired spins, though true metals can get that warning too. None was searched for.", "r²SCAN": 2.9, "PBEsol": 2.5, "LAK": 3.0, "HSE06": 3.58, "r²SCAN with spin–orbit coupling": 2.88}], "agreement": {"margin": 0.05, "all methods": {"on_each_member's_sign": {"agree": 6, "disagree": 0}, "on_each_pair's_order": {"agree": 11, "disagree": 4}}, "PBEsol against r²SCAN": {"on_each_member's_sign": {"agree": 6, "disagree": 0}, "on_each_pair's_order": {"agree": 13, "disagree": 1, "too_close_to_tell": 1}, "mean_difference": -0.164, "mean_absolute_difference_as_percent_of_the_mean_size": 14.3, "mean_absolute_difference_in_changes_between_members_as_percent_of_their_mean_size": 20.2}, "LAK against r²SCAN": {"on_each_member's_sign": {"agree": 6, "disagree": 0}, "on_each_pair's_order": {"agree": 14, "disagree": 0, "too_close_to_tell": 1}, "mean_difference": 0.222, "mean_absolute_difference_as_percent_of_the_mean_size": 15.1, "mean_absolute_difference_in_changes_between_members_as_percent_of_their_mean_size": 19.9}, "HSE06 against r²SCAN": {"on_each_member's_sign": {"agree": 6, "disagree": 0}, "on_each_pair's_order": {"agree": 12, "disagree": 2, "too_close_to_tell": 1}, "mean_difference": 0.124, "mean_absolute_difference_as_percent_of_the_mean_size": 27.0, "mean_absolute_difference_in_changes_between_members_as_percent_of_their_mean_size": 40.3}, "r²SCAN with spin–orbit coupling against r²SCAN": {"on_each_member's_sign": {"agree": 6, "disagree": 0}, "on_each_pair's_order": {"agree": 14, "disagree": 0, "too_close_to_tell": 1}, "mean_difference": -0.241, "mean_absolute_difference_as_percent_of_the_mean_size": 13.6, "mean_absolute_difference_in_changes_between_members_as_percent_of_their_mean_size": 16.4}}}, {"quantity": "the mean weak-field Hall coefficient at 295 K, for equal relaxation times, in 1e-10 m³/C", "methods_and_checks": ["Plane-wave PAW DFT, on perfect crystals at zero pressure, some of which may really be disordered, or stable only at another pressure or temperature. The main method is r²SCAN. Every method takes the main one's 0 K lattice. The transport is semiclassical, and the scattering isn't calculated: all states are assumed to have equal times. The mean is a third of the Hall tensor's trace, and is negative for electrons. Our Hall coefficients missed their lab check, which was fixed beforehand for equal paths. In 15 nonmagnetic compounds at room temperature, two of them silicides and none an aluminide, the main method's differed from the measured ones by a median 59%, with one sign wrong, and 5 of 14 elements' signs were wrong too. For equal times the compounds' differed by 57%, with no sign wrong. With the phonons' own scattering they differed by 39%, with no sign wrong, in the 14 that gave a value. Most of the measurements are of films or were read off figures, and three doubtful ones were left out. Other studies of three of our worst misses, which we looked for only afterwards, differ from those used by up to tenfold and lie nearer to ours, so these figures may overstate our errors up to twofold."], "members": [{"member": "TaBe12 (I4/mmm)", "r²SCAN": 4.72, "PBEsol": 4.64, "LAK": 4.76, "HSE06": 4.88, "r²SCAN with spin–orbit coupling": 4.76}, {"member": "Ta2Be17 (R-3m)", "note": "In HSE06 the program warned of a possible lower state, with a gap or unpaired spins, though true metals can get that warning too. None was searched for.", "r²SCAN": 3.6, "PBEsol": 3.7, "LAK": 3.7, "HSE06": 3.63, "r²SCAN with spin–orbit coupling": 3.35}, {"member": "TaBe3 (R-3m)", "note": "The mean Hall coefficient's sign depends on the scattering: r²SCAN's for equal paths is the opposite of that for equal times, and so may be wrong. In r²SCAN its bands' parts of the mean Hall coefficient for equal paths nearly cancel, so unequal scattering could change even its sign.", "r²SCAN": 1.61, "PBEsol": 1.26, "LAK": 2.19, "HSE06": 2.07, "r²SCAN with spin–orbit coupling": 0.828}, {"member": "TaBe2 (Fd-3m)", "note": "In HSE06 the program warned of a possible lower state, with a gap or unpaired spins, though true metals can get that warning too. None was searched for. The mean Hall coefficient's sign depends on the scattering: r²SCAN's for equal paths is the opposite of that for equal times, and so may be wrong. In r²SCAN its bands' parts of the mean Hall coefficient for equal paths nearly cancel, so unequal scattering could change even its sign.", "r²SCAN": 0.082, "PBEsol": -1.46, "LAK": 1.13, "HSE06": -0.001, "r²SCAN with spin–orbit coupling": -0.193}, {"member": "Ta3Be2 (P4/mbm)", "note": "In HSE06 the program warned of a possible lower state, with a gap or unpaired spins, though true metals can get that warning too. None was searched for.", "r²SCAN": 0.896, "PBEsol": 0.9, "LAK": 0.806, "HSE06": 0.823, "r²SCAN with spin–orbit coupling": 0.813}, {"member": "Ta2Be (I4/mcm)", "note": "In HSE06 the program warned of a possible lower state, with a gap or unpaired spins, though true metals can get that warning too. None was searched for.", "r²SCAN": 2.53, "PBEsol": 2.14, "LAK": 2.72, "HSE06": 2.76, "r²SCAN with spin–orbit coupling": 2.21}], "agreement": {"margin": 0.05, "all methods": {"on_each_member's_sign": {"agree": 5, "disagree": 1}, "on_each_pair's_order": {"agree": 13, "disagree": 1, "too_close_to_tell": 1}}, "PBEsol against r²SCAN": {"on_each_member's_sign": {"agree": 5, "disagree": 1}, "on_each_pair's_order": {"agree": 15, "disagree": 0}, "mean_difference": -0.376, "mean_absolute_difference_as_percent_of_the_mean_size": 18.4, "mean_absolute_difference_in_changes_between_members_as_percent_of_their_mean_size": 30.0}, "LAK against r²SCAN": {"on_each_member's_sign": {"agree": 6, "disagree": 0}, "on_each_pair's_order": {"agree": 14, "disagree": 1}, "mean_difference": 0.311, "mean_absolute_difference_as_percent_of_the_mean_size": 15.2, "mean_absolute_difference_in_changes_between_members_as_percent_of_their_mean_size": 23.0}, "HSE06 against r²SCAN": {"on_each_member's_sign": {"agree": 5, "disagree": 0, "too_close_to_tell": 1}, "on_each_pair's_order": {"agree": 15, "disagree": 0}, "mean_difference": 0.121, "mean_absolute_difference_as_percent_of_the_mean_size": 7.7, "mean_absolute_difference_in_changes_between_members_as_percent_of_their_mean_size": 11.7}, "r²SCAN with spin–orbit coupling against r²SCAN": {"on_each_member's_sign": {"agree": 5, "disagree": 1}, "on_each_pair's_order": {"agree": 14, "disagree": 0, "too_close_to_tell": 1}, "mean_difference": -0.278, "mean_absolute_difference_as_percent_of_the_mean_size": 13.0, "mean_absolute_difference_in_changes_between_members_as_percent_of_their_mean_size": 15.0}}}, {"quantity": "the transverse magnetoresistance at 295 K, in 10 T and for a path of 10 nm, in %", "methods_and_checks": ["Plane-wave PAW DFT, on perfect crystals at zero pressure, some of which may really be disordered, or stable only at another pressure or temperature. The main method is r²SCAN. Every method takes the main one's 0 K lattice. The transport is semiclassical, and the scattering isn't calculated: all states are assumed to have equal paths. It's a mean over three axes at right angles, and has no lab check."], "members": [{"member": "TaBe12 (I4/mmm)", "r²SCAN": 2.5, "PBEsol": 2.5, "LAK": 2.5, "HSE06": 2.5, "r²SCAN with spin–orbit coupling": 2.0}, {"member": "Ta2Be17 (R-3m)", "note": "In HSE06 the program warned of a possible lower state, with a gap or unpaired spins, though true metals can get that warning too. None was searched for.", "r²SCAN": 1.7, "PBEsol": 1.7, "LAK": 1.7, "HSE06": 1.7, "r²SCAN with spin–orbit coupling": 1.6}, {"member": "TaBe3 (R-3m)", "r²SCAN": 1.8, "PBEsol": 1.8, "LAK": 1.7, "HSE06": 1.7, "r²SCAN with spin–orbit coupling": 1.5}, {"member": "TaBe2 (Fd-3m)", "note": "In HSE06 the program warned of a possible lower state, with a gap or unpaired spins, though true metals can get that warning too. None was searched for.", "r²SCAN": 0.88, "PBEsol": 1.0, "LAK": 0.83, "HSE06": 0.86, "r²SCAN with spin–orbit coupling": 0.82}, {"member": "Ta3Be2 (P4/mbm)", "note": "In HSE06 the program warned of a possible lower state, with a gap or unpaired spins, though true metals can get that warning too. None was searched for.", "r²SCAN": 1.1, "PBEsol": 1.4, "LAK": 0.79, "HSE06": 0.75, "r²SCAN with spin–orbit coupling": 1.8}, {"member": "Ta2Be (I4/mcm)", "note": "In HSE06 the program warned of a possible lower state, with a gap or unpaired spins, though true metals can get that warning too. None was searched for.", "r²SCAN": 1.8, "PBEsol": 1.9, "LAK": 2.5, "HSE06": 2.0, "r²SCAN with spin–orbit coupling": 1.7}], "agreement": {"margin": 0.01, "all methods": {"on_each_member's_sign": {"agree": 6, "disagree": 0}, "on_each_pair's_order": {"agree": 8, "disagree": 5, "too_close_to_tell": 2}}, "PBEsol against r²SCAN": {"on_each_member's_sign": {"agree": 6, "disagree": 0}, "on_each_pair's_order": {"agree": 14, "disagree": 0, "too_close_to_tell": 1}, "mean_difference": 0.0867, "mean_absolute_difference_as_percent_of_the_mean_size": 5.3, "mean_absolute_difference_in_changes_between_members_as_percent_of_their_mean_size": 19.0}, "LAK against r²SCAN": {"on_each_member's_sign": {"agree": 6, "disagree": 0}, "on_each_pair's_order": {"agree": 11, "disagree": 1, "too_close_to_tell": 3}, "mean_difference": 0.04, "mean_absolute_difference_as_percent_of_the_mean_size": 11.9, "mean_absolute_difference_in_changes_between_members_as_percent_of_their_mean_size": 52.4}, "HSE06 against r²SCAN": {"on_each_member's_sign": {"agree": 6, "disagree": 0}, "on_each_pair's_order": {"agree": 12, "disagree": 1, "too_close_to_tell": 2}, "mean_difference": -0.045, "mean_absolute_difference_as_percent_of_the_mean_size": 6.9, "mean_absolute_difference_in_changes_between_members_as_percent_of_their_mean_size": 29.8}, "r²SCAN with spin–orbit coupling against r²SCAN": {"on_each_member's_sign": {"agree": 6, "disagree": 0}, "on_each_pair's_order": {"agree": 10, "disagree": 4, "too_close_to_tell": 1}, "mean_difference": -0.06, "mean_absolute_difference_as_percent_of_the_mean_size": 18.0, "mean_absolute_difference_in_changes_between_members_as_percent_of_their_mean_size": 65.2}}}]}